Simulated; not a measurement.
{"formula": "TiSi0.5B0.5", "space_group": "Pnma", "property": "random alloy", "of": {"alloy": "TiSi1-xBx", "x": 0.5}, "method": {"name": "r²SCAN on a special quasirandom cell of 64 atoms, at 0 K and without the entropy of mixing", "program": "The DFT code, and icet 4.0 for the arrangement", "known_error": "We have no test on such alloys, and in our tests on eight alloys of two metals, the mixing energy missed the measured or fitted one by 17 meV per atom on average, and by 48 in Cu–Au."}, "notes": ["Neither end member was found to have moments, and the cell was calculated without spin.", "The distances are means over each shared site's 2 nearest atoms.", "Our list of phases has no other structure of this formula, so none was compared."], "values": {"mixing_energy_meV_per_atom": 94.7, "interaction_parameter_eV_per_shared_site": 0.757, "formation_energy_eV_per_atom": -0.75, "density_g_per_cm3": 4.4, "volume_Å3_per_atom": 12.69, "volume_above_vegards_law_percent": 1.0, "mean_nearest_neighbour_distances_Å": {"Si–Si": 2.29, "Si–B": 2.09, "B–B": 1.84}}, "structure": {"cell": {"a": 6.427, "b": 3.293, "c": 4.798}, "sites": [["Ti", "4c", 0.1768, 0.25, 0.1214], [{"Si": 0.5, "B": 0.5}, "4c", 0.0359, 0.25, 0.6221]], "relaxed_in": "r²SCAN", "starting_structure": "one between the relaxed TiSi and TiB, both begun in the structure of TiSi, which is a calculated one from the Materials Project"}, "ground_state": {"method": "r²SCAN", "program": "dft", "energy_above_hull_meV_per_atom": 174}, "notes_on_the_results": {"notes": ["Among measured and predicted phases the hull is of Ti5Si3 (P6_3/mcm), TiB2 (P6/mmm) and Ti5Si4 (P4_12_12), and lies 79 meV per atom below the end members in this structure, from which the mixing energy is taken.", "The mixing energy takes the end members on the cell's own k-points, and would be 94.9 meV per atom with them on their usual meshes. In our tests on small cells of metals, the k-points left errors of up to 4 meV per atom in the mixing energy.", "The structure is the supercell's average, in TiSi's symmetry, and the atoms lie up to 0.22 Å from its sites. A learned potential took the relaxation's first steps, and DFT finished it.", "The formation energy is relative to ω-Ti (lower in r²SCAN than its usual form), α-rhombohedral B and diamond Si."]}, "run_times": {"this_property": ["r²SCAN single point, 13 runs (8 atoms): from 7 s (360 k-points, light settings) to 18 s (864 k-points) on 4 vCPUs, summing to 2.4 min.", "r²SCAN single point (64 atoms, 108 k-points): 1.7 min on 16 vCPUs (AMD EPYC).", "r²SCAN relaxation, 4 runs (8 atoms): from 7 s (200 k-points, 3 steps) to 27 s (700 k-points, 4 steps) on 4 vCPUs, summing to 58 s.", "r²SCAN relaxation, 2 runs: 8 s (8 atoms, 432 k-points, 7 steps) and 3.5 min (64 atoms, 4×4×4 k-mesh, 5 steps) on 16 vCPUs (AMD EPYC).", "r²SCAN single point with band energies, 4 runs (8 atoms, 360 k-points): from 10 s (bands at 40 k-points) to 26 s (bands at 970 k-points) on 4 vCPUs, summing to 72 s.", "r²SCAN single point with band energies (8 atoms, 500 k-points, bands at 420 k-points): 8 s on 16 vCPUs (AMD EPYC).", "The learned potential PET-MAD, first guess at the structure, which DFT may not use (8 atoms): 12 s on 4 vCPUs (AMD EPYC).", "The learned potential PET-MAD, relaxations of the shaken end members, with the choice of their supercell (64 atoms): 29 s on 4 vCPUs (Intel Xeon).", "icet and the learned potential PET-MAD, search for a special quasirandom structure, and its relaxation to start DFT from (64 atoms): 30 s on 4 vCPUs (Intel Xeon).", "Together these used 1.8 vCPU-hours.", "Its runs, timed or not, include those on its pure end members."]}}